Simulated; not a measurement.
{"formula": "TiMo2Ga", "space_group": "Ama2", "property": "relaxed structure and formation energy", "method": {"name": "r²SCAN", "program": "dft", "known_error": "On alloys and other crystals with few anions or none in our tests, it missed measured formation enthalpies by 0.05 eV per atom and volumes by 1.5% on average. Its competing phases and elements may have used any of our builds. Put on one zero, their energies agreed within 0.13 meV per atom in nine of ten, but about one magnetic run in fifty ended in another state."}, "notes": ["A learned potential took the relaxation's first steps, and DFT finished it. No distortion of lower symmetry was looked for, except any that an order of spins or orbitals brings, so the crystal may be unstable against one.", "The hull is built from a list of measured and predicted phases of these elements, in the same method. Most of those were relaxed by a learned potential and then loosely by DFT, which in a few left the potential's cell as it was.", "In our tests the cohesive energies of 22 transition metals missed by 0.4 eV per atom on average, and a compound carries its elements' errors in proportion.", "The states at the Fermi level are averaged over about 0.1 eV.", "A label such as Mo1 counts that element's sites, in the structure's order.", "The formation energy is relative to ω-Ti (lower in r²SCAN than its usual form), bcc Mo and α-Ga.", "Our list of phases has no other structure of this formula, so none was compared."], "structure": {"cell": {"a": 4.992, "b": 6.955, "c": 7.036}, "sites": [["Ti", "4b", 0.25, 0.1298, 0], ["Mo", "4a", 0, 0, 0.3861], ["Mo", "4b", 0.25, 0.3717, 0.2536], ["Ga", "4b", 0.25, 0.2526, 0.6305]], "relaxed_in": "r²SCAN", "before_relaxation": {"source": "a calculated one from the Open Quantum Materials Database", "space_group": "Ama2", "cell": {"a": 5.031, "b": 6.993, "c": 7.054}, "sites": [["Ti", "4b", 0.25, 0.129, 0], ["Mo", "4a", 0, 0, 0.3855], ["Mo", "4b", 0.25, 0.3719, 0.2532], ["Ga", "4b", 0.25, 0.2522, 0.6303]]}}, "values": {"formation_energy_eV_per_atom": -0.265, "energy_above_hull_meV_per_atom": 48, "cohesive_energy_eV_per_atom": 4.96, "band_gap_eV": 0.0, "states_at_fermi_level_per_eV_per_atom": 0.97, "unenhanced_sommerfeld_coefficient_mJ_per_K2_per_mol_of_atoms": 2.29, "density_g_per_cm3": 8.42, "volume_Å3_per_atom": 15.27, "magnetic_order": "none", "dimensions_of_bonding": 3, "is_polar": true, "nearest_neighbours_Å": {"Ti–Mo": 2.45, "Mo–Mo": 2.5, "Ti–Ga": 2.74}, "neighbours": {"Ti": "8 Mo (2 at 2.45 to 2.50 and 6 at 2.97 to 3.12 Å), 4 Ga (1 at 2.74 and 3 at 2.78 Å) and 2 Ti at 3.08 Å", "Mo1": "6 Mo (2 at 2.50, 2 at 3.01 and 2 at 3.02 Å), 4 Ga (2 at 2.76 and 2 at 2.78 Å) and 4 Ti (2 at 2.97 and 2 at 3.12 Å)", "Mo2": "4 Ti (1 at 2.45, 1 at 2.50 and 2 at 3.04 Å), 4 Ga (3 at 2.78 and 1 at 2.79 Å) and 6 Mo (2 at 3.01, 2 at 3.02 and 2 at 3.07 Å)", "Ga": "4 Ti (1 at 2.74 and 3 at 2.78 Å) and 8 Mo (2 at 2.76, 5 at 2.78 and 1 at 2.79 Å) [icosahedron]"}, "lowest_mixture_of_other_formulas": [{"formula": "Ti3MoGa2", "space_group": "Cmmm", "share_of_atoms": 0.441, "formation_energy_eV_per_atom": -0.488, "structure_is_from": "Alexandria"}, {"formula": "Mo3Ga", "space_group": "Pm-3n", "share_of_atoms": 0.412, "formation_energy_eV_per_atom": -0.187, "structure_is_from": "the Materials Project"}, {"formula": "TiMo4", "space_group": "R-3m", "share_of_atoms": 0.147, "formation_energy_eV_per_atom": -0.137, "structure_is_from": "OQMD"}], "energy_above_that_mixture_meV_per_atom": 48}, "notes_on_the_results": {"notes": ["The relaxed crystal is itself among the listed phases, one from OQMD.", "No lower state came from starting with parallel or opposed spins."]}, "run_times": {"relaxation_and_ground_state": ["The learned potential PET-MAD, first guess at the structure, which DFT may not use (8 atoms): 13 s on 4 vCPUs (AMD EPYC).", "r²SCAN single point, 11 runs (8 atoms): from 12 s (250 k-points, light settings) to 27 s (700 k-points) on 4 vCPUs (AMD EPYC), summing to 3.8 min.", "r²SCAN single point, 7 runs (spin-polarised, light settings): from 12 s to 20 s (both of those: 16 atoms, 128 k-points) on 16 vCPUs (AMD EPYC), summing to 1.7 min.", "r²SCAN relaxation (8 atoms, 320 k-points, 6 steps): 12 s on 16 vCPUs (AMD EPYC).", "r²SCAN single point with band energies (8 atoms, 360 k-points, bands at 301 k-points): 16 s on 16 vCPUs (AMD EPYC).", "Together these used 51 vCPU-minutes."]}}